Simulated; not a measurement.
{"formula": "In2SnTe", "space_group": "I-42d", "property": "infrared spectrum", "method": {"name": "r²SCAN+rVV10, from the harmonic vibrations at Γ and the Born charges, with the response to a field in r²SCAN", "program": "dft", "known_error": "In our tests of r²SCAN on 200 measured infrared and Raman lines of 41 crystals, half of the frequencies were within 1.6% and nine in ten within 7%, soft ones worst, but no intensity was compared with a measurement."}, "notes": ["By symmetry, the optical modes are A1 + 3B1, seen in Raman spectra alone; 3B2 + 6E, seen in both Raman and infrared spectra; and 2A2, seen in neither.", "The lines are at their harmonic, transverse frequencies. Stability away from Γ wasn't calculated. Only some are described one by one, mostly the strongest. Intensities are areas, averaged over directions and for a mole of the formula as it's written. A relative one has the largest as 100. Brackets give the direction of the field that is absorbed. Only the main shares of the kinetic energy are given. A line with no motion named may still stretch bonds.", "The remaining notes are on the crystal's structure and ground state.", "With spin–orbit coupling a gap in r²SCAN+rVV10 is usually too narrow, so it needn't be nearer the real one than the gap without."], "caution": "Some of these results are doubtful; see the notes after them.", "structure": {"cell": {"a": 6.566, "c": 13.314}, "sites": [["In", "8d", 0.2298, 0.25, 0.125], ["Sn", "4a", 0, 0, 0], ["Te", "4b", 0, 0, 0.5]], "relaxed_in": "r²SCAN+rVV10", "starting_structure": "a calculated one from the Alexandria database"}, "values": {"infrared_active_lines": 9, "strongest_line_cm-1": null}, "ground_state": {"method": "r²SCAN+rVV10", "program": "dft", "energy_above_hull_meV_per_atom": 21, "magnetic_order": "none"}, "notes_on_the_results": {"notes": ["In r²SCAN+rVV10 the least direct gap is only 0.12 eV, which is too small for us to rely on the response to a field. So the spectrum's numbers are only as calculated, and none but the number of lines counts as a value.", "Of the other modes, the infrared spectrum allows the one at 46 cm⁻¹, and forbids those at 55, 113, 118, 124, 153 and 170 cm⁻¹.", "The second strongest line, at 124 cm⁻¹, is 92% as strong as the strongest, so a small error could make them change places.", "The Born charges, as means over directions and each element's atoms, are 2.07 for In, −0.77 for Sn and −3.37 for Te.", "Spin–orbit coupling closes the gap in r²SCAN+rVV10, so these values, which leave it out, may be far off.", "The remaining notes are on the crystal's structure and ground state.", "In r²SCAN+rVV10, a gap as narrow as this crystal's is often half the real one, or less."]}, "run_times": {"this_property": ["r²SCAN+rVV10 finite-difference Γ-point phonons with their ground state (8 atoms, 147 k-points): 5.0 min on 16 vCPUs (AMD EPYC).", "r²SCAN DFPT permittivity and Born charges with their ground state (8 atoms, 147 k-points, 2,240-point k-mesh for the field's response in a reduced basis): 8.5 min on 16 vCPUs (AMD EPYC).", "Together these used 3.6 vCPU-hours."]}}